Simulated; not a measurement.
{"formula": "C16H6O8Zn2", "space_group": "C2/c", "property": "relaxed structure and formation energy", "method": {"name": "r²SCAN+rVV10", "program": "dft", "known_error": "On molecular and organic crystals with hydrogen in our tests, none with a Hubbard U, it put 14 formation energies 0.1 eV per atom below their measured enthalpies, and made volumes 5% too small, on average. Its competing phases and elements may have used any of our builds. Put on one zero, their energies agreed within 0.13 meV per atom in nine of ten, but about one magnetic run in fifty ended in another state."}, "notes": ["The hull is built from a list of measured and predicted phases of these elements, in the same method. Most of those were relaxed by a learned potential and then loosely by DFT, which in a few left the potential's cell as it was.", "An organic compound can lie far above the hull and still keep, since its bonds change only over high barriers.", "The groups are judged by their atoms' distances, and leave out bonds to metals.", "A label such as H1 counts that element's sites, in the structure's order.", "The formation energy is relative to hcp Zn, H₂ molecules, graphite and O₂ molecules.", "Our list of phases has no other structure of this formula, so none was compared.", "The gap in r²SCAN+rVV10 is typically 20 to 30% too narrow, by our tests."], "structure": {"cell": {"a": 12.025, "b": 14.711, "c": 8.673, "beta": 107.58}, "sites": [["Zn", "8f", 0.1385, 0.0391, 0.3961], ["H", "8f", 0.146, 0.2286, 0.9645], ["H", "8f", 0.1487, 0.3973, 0.9616], ["H", "8f", 0.1862, 0.3101, 0.3112], ["C", "4e", 0, 0.1987, 0.25], ["C", "4e", 0, 0.2994, 0.25], ["C", "4e", 0, 0.4909, 0.25], ["C", "4e", 0, 0.5912, 0.25], ["C", "4e", 0, 0.7818, 0.25], ["C", "4e", 0, 0.8829, 0.25], ["C", "8f", 0.083, 0.2662, 0.8699], ["C", "8f", 0.0842, 0.3603, 0.8682], ["C", "8f", 0.1037, 0.4412, 0.2747], ["C", "8f", 0.1045, 0.3469, 0.285], ["C", "8f", 0.2145, 0.4822, 0.2643], ["O", "8f", 0.0626, 0.0775, 0.8757], ["O", "8f", 0.0939, 0.16, 0.327], ["O", "8f", 0.1884, 0.0368, 0.6343], ["O", "8f", 0.2074, 0.4725, 0.6381]], "relaxed_in": "r²SCAN+rVV10", "before_relaxation": {"source": "a measured one from the Crystallography Open Database", "space_group": "C2/c", "cell": {"a": 12.213, "b": 14.723, "c": 8.994, "beta": 108.1}, "sites": [["Zn", "8f", 0.1446, 0.0376, 0.3972], ["H", "8f", 0.1308, 0.2357, 0.9503], ["H", "8f", 0.1329, 0.3923, 0.9483], ["H", "8f", 0.1723, 0.3128, 0.3103], ["C", "4e", 0, 0.1952, 0.25], ["C", "4e", 0, 0.2971, 0.25], ["C", "4e", 0, 0.4886, 0.25], ["C", "4e", 0, 0.5902, 0.25], ["C", "4e", 0, 0.781, 0.25], ["C", "4e", 0, 0.883, 0.25], ["C", "8f", 0.0783, 0.267, 0.8692], ["C", "8f", 0.079, 0.3612, 0.8685], ["C", "8f", 0.1024, 0.4388, 0.274], ["C", "8f", 0.1028, 0.3442, 0.2826], ["C", "8f", 0.213, 0.4809, 0.2671], ["O", "8f", 0.0652, 0.0777, 0.8691], ["O", "8f", 0.0912, 0.1569, 0.3279], ["O", "8f", 0.1931, 0.0338, 0.6279], ["O", "8f", 0.2074, 0.4771, 0.6432]]}}, "values": {"formation_energy_eV_per_atom": -0.535, "energy_above_hull_meV_per_atom": 199, "cohesive_energy_eV_per_atom": 5.64, "band_gap_eV": 3.23, "gap_is_direct": false, "least_direct_gap_eV": 3.26, "density_g_per_cm3": 2.08, "volume_Å3_per_atom": 11.43, "magnetic_order": "none", "covalent_groups_of_non_metals_per_formula_unit": {"C16H6O8": 1}, "dimensions_of_bonding": 3, "is_polar": false, "nearest_neighbours_Å": {"H–C": 1.08, "C–O": 1.26, "C–C": 1.38, "Zn–O": 1.9}, "neighbours": {"Zn": "4 O (1 at 1.90, 1 at 1.92 and 2 at 1.97 Å) [ZnO₄, with angles of 94 to 136°]", "H1, H2 and H3": "1 C at 1.08 Å", "C1, C6 and C11": "2 O at 1.26 to 1.27 Å (122 to 126° apart) and 1 C at 1.48 to 1.49 Å", "C2, C3, C4, C5 and C9": "3 C at 1.39 to 1.49 Å", "C7, C8 and C10": "1 H at 1.08 Å and 2 C at 1.38 to 1.40 Å (C–C–C 120 to 121°)", "O1, O2, O3 and O4": "1 C at 1.26 to 1.27 Å and 1 Zn at 1.90 to 1.97 Å (C–O–Zn 111 to 135°)"}, "shortest_distances_of_other_pairs_Å": {"Zn–Zn": 3.52}, "lowest_mixture_of_other_formulas": [{"formula": "C", "share_of_atoms": 0.453}, {"formula": "H2O", "space_group": "R-3", "share_of_atoms": 0.234, "formation_energy_eV_per_atom": -1.067, "structure_is_from": "the Materials Project"}, {"formula": "ZnCO3", "space_group": "R-3c", "share_of_atoms": 0.203, "formation_energy_eV_per_atom": -1.623, "structure_is_from": "the Materials Project"}, {"formula": "Zn7(CO3)2(OH)10", "space_group": "C2/c", "share_of_atoms": 0.109, "formation_energy_eV_per_atom": -1.403, "structure_is_from": "the Materials Project"}], "energy_above_that_mixture_meV_per_atom": 199}, "measured": ["Measured at an unlisted temperature: a = 12.213 Å, b = 14.723 Å, c = 8.994 Å and β = 108.10° (Lou et al., CrystEngComm, 2013; COD 7210202). The relaxed volume is 4.8% smaller. In the measured cell, the relaxed fractional coordinates put every atom but H within 0.11 Å of its measured place, and every H within 0.22 Å. A measured place of H is often rough, above all where it was found with X-rays, which hardly see H and put it too near the atom that it is bonded to."], "notes_on_the_results": {"notes": ["DFT reaches this structure both by itself and after a learned potential has taken the relaxation's first steps. No distortion of lower symmetry was looked for, except any that an order of spins or orbitals brings, so the crystal may be unstable against one.", "No moments survive from a start with parallel spins.", "The band gap is indirect, from Γ to a point near k = (0.73, 0, −0.27). The least direct gap lies at Γ. Here k is in the reciprocal axes of the conventional cell."]}, "run_times": {"relaxation_and_ground_state": ["The learned potential PET-MAD, first guess at the structure, which DFT may not use (64 atoms): 44 s on 4 vCPUs (AMD EPYC).", "r²SCAN+rVV10 single point, 3 runs (64 atoms): from 15 s (12 k-points, spin-polarised) to 23 s (60 k-points) on 16 vCPUs (AMD EPYC), summing to 53 s.", "r²SCAN+rVV10 relaxation, 2 runs (64 atoms, 12 k-points, 10 steps): 22 to 24 s each on 16 vCPUs (AMD EPYC).", "r²SCAN+rVV10 single point with band energies, 2 runs (64 atoms, 12 k-points): 14 s (bands at 15 k-points) and 24 s (bands at 45 k-points) on 16 vCPUs (AMD EPYC).", "Together these used 39 vCPU-minutes."]}}